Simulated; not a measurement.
{"formula": "C14H11NO", "space_group": "P2_1", "property": "band gap under pressure", "method": {"name": "r²SCAN+rVV10, from cells of slightly less and more volume with the shape and atoms relaxed, at 0 K", "program": "dft", "known_error": "In our tests of r²SCAN on nine mostly stiff crystals without moments, the gap's dE/d ln V was on average 1.0 eV from the measured one and its dE/dP 7 meV per GPa, though a soft crystal's error per GPa can be many times that."}, "notes": ["Its molecules, chains or layers are only weakly bound to one another, so the modulus, and any slope per GPa, is rough.", "The remaining notes are on the crystal's structure and ground state.", "In a crystal of molecules, the gap in r²SCAN+rVV10 was typically 35 to 45% narrower than by G₀W₀ in our tests."], "values": {"gap_slope_with_pressure_meV_per_GPa": -147, "gap_slope_with_log_volume_eV": 1.55, "least_direct_gap_slope_with_log_volume_eV": 1.1, "hydrostatic_bulk_modulus_GPa": 10.5}, "structure": {"cell": {"a": 5.377, "b": 8.282, "c": 11.838, "beta": 91.01}, "sites": [["C", "2a", 0.0325, 0, 0.1655], ["C", "2a", 0.0196, 0.2108, 0.8488], ["C", "2a", 0.0636, 0.5511, 0.1748], ["C", "2a", 0.0739, 0.4797, 0.4206], ["C", "2a", 0.0918, 0.459, 0.5367], ["C", "2a", 0.1177, 0.8455, 0.1872], ["C", "2a", 0.1961, 0.5218, 0.8918], ["C", "2a", 0.242, 0.4405, 0.2266], ["C", "2a", 0.2457, 0.2337, 0.9079], ["C", "2a", 0.2555, 0.4159, 0.3502], ["C", "2a", 0.2902, 0.3728, 0.584], ["C", "2a", 0.3327, 0.3868, 0.929], ["C", "2a", 0.453, 0.3288, 0.3982], ["C", "2a", 0.4698, 0.3068, 0.5145], ["H", "2a", 0.0491, 0.011, 0.4099], ["H", "2a", 0.0811, 0.0474, 0.6153], ["H", "2a", 0.139, 0.1043, 0.1933], ["H", "2a", 0.181, 0.7549, 0.8836], ["H", "2a", 0.2918, 0.8273, 0.233], ["H", "2a", 0.3031, 0.3566, 0.6749], ["H", "2a", 0.3525, 0.1304, 0.937], ["H", "2a", 0.4056, 0.4047, 0.1798], ["H", "2a", 0.3764, 0.738, 0.4498], ["H", "2a", 0.4051, 0.7787, 0.6558], ["H", "2a", 0.5084, 0.4048, 0.9733], ["O", "2a", 0.293, 0.667, 0.9131], ["N", "2a", 0.0075, 0.906, 0.8345]], "relaxed_in": "r²SCAN+rVV10", "starting_structure": "a measured one from the Crystallography Open Database"}, "ground_state": {"method": "r²SCAN+rVV10", "program": "dft", "energy_above_hull_meV_per_atom": 241, "band_gap_eV": 2.89, "magnetic_order": "none"}, "notes_on_the_results": {"notes": ["With 2% less and more volume (steps of 0.02 in ln V), and the shape and atoms relaxed, the pressure changes by +0.23 and −0.19 GPa, which is a bulk modulus of 10.5 GPa. Each 1% of volume changes a by 0.88%, b by 0.12% and c by 0.01%, and the angles too.", "The r²SCAN+rVV10 gap changes by −31 meV when squeezed and by +31 meV when stretched, so dE/d ln V is 1.55 eV and dE/dP is −147.4 meV per GPa.", "The least direct gap changes by −22 meV when squeezed and by +22 meV when stretched, so its dE/d ln V is 1.10 eV and its dE/dP is −104.1 meV per GPa."]}, "run_times": {"this_property": ["r²SCAN+rVV10 relaxation in a fixed cell, 9 runs (54 atoms, 72 k-points): from 16 s (1 step) to 2.9 min (9 steps) on 16 vCPUs, summing to 11 min.", "r²SCAN+rVV10 single point with band energies, 3 runs (54 atoms, 24 k-points, bands at 32 k-points): 10 to 49 s each on 16 vCPUs, summing to 70 s.", "Together these used 3.3 vCPU-hours."]}}